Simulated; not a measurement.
{"formula": "Co7Ni2", "space_group": "P-31m", "property": "magnetic moments under pressure", "method": {"name": "r²SCAN, from cells of slightly less and more volume with the shape and atoms relaxed, at 0 K", "program": "dft", "known_error": "In our tests of r²SCAN on three strongly magnetic metals, the net moment's fall with pressure was within 12% of the measured one in two of them, but three times too small in YFe₂, and in 29 crystals whose d ln m/d ln V was 1 or more, another meta-GGA found no magnetic order in half, and typically differed by a factor of two in the rest."}, "notes": ["The remaining notes are on the crystal's structure and ground state.", "r²SCAN puts the magnetic metals Cr, Fe and Co too low in energy beside many of their compounds, so one that has been made can seem unstable, most of all where that element is among its competing phases.", "r²SCAN can give a metal moments that are too large, or that the real one lacks, and can choose the wrong order."], "values": {"log_moment_slope_with_log_volume": 0.51, "hydrostatic_bulk_modulus_GPa": 215}, "structure": {"cell": {"a": 4.281, "c": 6.063}, "sites": [["Co", "1a", 0, 0, 0], ["Co", "6k", 0.3342, 0, 0.3345], ["Ni", "2c", "1/3", "2/3", 0]], "relaxed_in": "r²SCAN", "starting_structure": "a calculated one from the Alexandria database"}, "ground_state": {"method": "r²SCAN", "program": "dft", "energy_above_hull_meV_per_atom": 32, "magnetic_order": "ferromagnetic"}, "notes_on_the_results": {"notes": ["With 2% less and more volume (steps of 0.02 in ln V), and the shape and atoms relaxed, in the same magnetic order, the pressure changes by +4.51 and −4.10 GPa, which is a bulk modulus of 215 GPa. Each 1% of volume changes a by 0.33% and c by 0.33%.", "The integral of the spin density's size, which is 1.82 μB per atom, changes by −1.05% when squeezed and by +1.00% when stretched, so d ln m/d ln V is 0.51. The net moment changes by −0.139 and +0.131 μB per formula unit."]}, "run_times": {"this_property": ["r²SCAN relaxation in a fixed cell, 5 runs (9 atoms, 1,152 k-points, spin-polarised): from 19 s (1 step) to 29 s (3 steps) on 16 vCPUs (AMD EPYC), summing to 2.1 min."]}}